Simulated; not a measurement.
{"formula": "Zr2CuGeSi3", "space_group": "Cmcm", "property": "Bader charges", "method": {"name": "r²SCAN, with Bader's analysis of the density", "program": "our DFT code", "known_error": "In our tests on over 100 crystals, our DFT code's and VASP's mean charges of an element differed by 0.01 e in the median, and by about 0.3 e at most, in perchlorates, where our DFT code's match a calculation with all the electrons."}, "notes": ["Sites are numbered by element in the order of the structure's list, and are given only where an element's atoms differ by 0.05 e or more.", "A Bader charge is not an oxidation state: in a salt it's usually smaller, and in an alloy it also counts how the atoms share the space.", "Our own script averages the atoms' charges, and gives any maximum of the density on a bond between two like atoms of a non-metal or metalloid to those atoms.", "Electrons between the atoms, as in an electride, count as an atom's unless the density has a maximum there."], "structure": {"cell": {"a": 3.72, "b": 33.154, "c": 3.701}, "sites": [["Zr", "4c", 0, 0.0467, 0.25], ["Zr", "4c", 0, 0.3223, 0.25], ["Cu", "4c", 0, 0.75, 0.25], ["Ge", "4c", 0, 0.6127, 0.25], ["Si", "4c", 0, 0.205, 0.25], ["Si", "4c", 0, 0.4768, 0.25], ["Si", "4c", 0, 0.887, 0.25]], "relaxed_in": "r²SCAN", "starting_structure": "a calculated one, made by putting other elements into a structure from the Materials Project or the Crystallography Open Database and relaxing it with the learned potential PET-OMat"}, "values": {"mean_charges_e": {"Zr": 1.48, "Cu": -0.29, "Ge": -0.63, "Si": -0.68}, "charges_of_unlike_sites_e": {"Zr1": 1.45, "Zr2": 1.5, "Si1": -0.65, "Si2": -0.89, "Si3": -0.49}, "mean_basin_volumes_Å3": {"Zr": 13.9, "Cu": 12.5, "Ge": 19.1, "Si": 18.2}}, "ground_state": {"method": "r²SCAN", "program": "our DFT code", "energy_above_hull_meV_per_atom": 14, "magnetic_order": "none"}, "run_times": {"this_property": ["Our DFT code, r²SCAN single point with Bader charges (14 atoms, 400 k-points): 17 s on 16 vCPUs (AMD EPYC)."]}}